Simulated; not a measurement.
{"formula": "Pd2AuGa2", "space_group": "P4/mbm", "property": "Mössbauer parameters", "of": {"nucleus": "197Au"}, "method": {"name": "r²SCAN", "program": "dft", "known_error": "Those of linear gold(I) were 11 to 38% too small, and those of square-planar gold(III) up to 1.9 mm/s off, most of all where the measured one is near zero."}, "notes": ["Spin–orbit coupling is left out, which can move the gradients at and beside Au. In our tests it moved some heavy elements' by next to nothing, and Bi's in Bi₂Se₃ by over half."], "structure": {"cell": {"a": 7.137, "c": 3.019}, "sites": [["Pd", "4g", 0.1485, 0.6485, 0], ["Au", "2b", 0, 0, 0.5], ["Ga", "4h", 0.354, 0.854, 0.5]], "relaxed_in": "r²SCAN", "starting_structure": "a calculated one from the Alexandria database"}, "values": {"sites": {"Au": {"isomer_shift_mm_per_s": null, "quadrupole_splitting_mm_per_s": 0.08, "Vzz_1e21_V_per_m2": 0.78, "asymmetry": 0, "Vzz_axis": "along c (towards a neighbouring Au)"}}}, "ground_state": {"method": "r²SCAN", "program": "dft", "energy_above_hull_meV_per_atom": 48, "magnetic_order": "none"}, "notes_on_the_results": {"notes": ["The parameters are for atoms at rest. Velocities are for the γ ray of 77.3 keV. The splitting has the sign of eQVzz, for the ground level's tabulated quadrupole moment Q of +547 mb (Stone, IAEA, INDC(NDS)-0833, 2021).", "At Au the isomer shift comes out as −0.47 mm/s.", "At Au, a coarser mesh of k-points changes the quadrupole splitting by 0.02 mm/s.", "By Löwdin's projections in the DFT code, Au's d orbitals hold 9.68 electrons, and dxy + dx²−y² − (dxz + dyz)/2 − dz² is −0.10, with z along the axis of Vzz. These counts move charge from anions to cations, so they compare only between sites with like neighbours, and to about 0.03 electron. A positive imbalance makes Vzz more positive, but uneven p orbitals, which aren't counted, often outweigh it.", "The isomer shift is against a source in Pt, from the density at the nucleus by a straight line that is fitted to the measured shifts of 12 sites. It misses those by nearly a fifth of their range, so the shift isn't given as a value."]}, "run_times": {"this_property": ["r²SCAN single point with electric field gradients (10 atoms, 2,432 k-points): 63 s on 4 vCPUs (Intel Xeon).", "r²SCAN single point with electric field gradients on a coarser k-mesh as a check (10 atoms, 1,200 k-points): 48 s on 4 vCPUs (Intel Xeon).", "r²SCAN single point (10 atoms, 550 k-points): 27 s on 4 vCPUs (AMD EPYC).", "Together these used 9.2 vCPU-minutes."]}}